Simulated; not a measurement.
{"formula": "Ti4Ta2In", "space_group": "C2/m", "property": "magnetic ground state among collinear orders", "method": {"name": "r²SCAN", "program": "dft", "known_error": "On metals with no moment on V to Ni or in an f shell in our tests, it told rightly whether a magnet has a net moment or is an antiferromagnet in 4 of 7, gave moments to 7 of 18 that have no magnetic order, and made weak magnets' moments several times too large. Its competing phases and elements may have used any of our builds. Put on one zero, their energies agreed within 0.13 meV per atom in nine of ten, but about one magnetic run in fifty ended in another state."}, "notes": ["The moments are spins alone, and a site's is that within a sphere whose radius is about 0.4 of its atom's shortest bond.", "A label such as Ti1 counts that element's sites, in the structure's order.", "The values with spin–orbit coupling rest on a further run, with no atom moved and the spins started along c. All the others leave it out.", "r²SCAN can give a metal moments that are too large, or that the real one lacks, and can choose the wrong order."], "caution": "Some of these results are doubtful; see the notes after them.", "values": {"magnetic_order": "ferromagnetic", "kind_of_order_is_decided_in_this_method": true, "net_moment_μB_per_formula_unit": 4.85, "magnetisation_T": 0.44, "site_moments_μB": {"Ti1": 0.93, "Ti2": 1.03, "Ta": -0.11, "In": -0.05}, "spin_polarisation_at_fermi_level_percent": -8, "with_spin_orbit": {"sizes_of_spin_moments_μB": {"Ti": 0.98}, "net_spin_moment_μB_per_formula_unit": 4.89}, "without_it_on_the_same_k_points": {"sizes_of_spin_moments_μB": {"Ti": 0.99}, "net_spin_moment_μB_per_formula_unit": 4.94}, "list_of_orders": [{"order": "parallel spins", "energy_meV_per_magnetic_atom": 0}, {"order": "spins opposed in none of the Ti1–Ti2 pairs at 2.82 Å, none of the Ti1–Ti1 pairs at 2.87 Å, all of the Ti2–Ti2 pairs at 2.92 Å, none of the Ti1–Ti1 pairs at 4.54 Å and none of the Ti1–Ti2 pairs at 5.30 Å", "energy_meV_per_magnetic_atom": 23}, {"order": "spins opposed in none of the Ti1–Ti2 pairs at 2.82 Å, none of the Ti1–Ti1 pairs at 2.87 Å, none of the Ti2–Ti2 pairs at 2.92 Å, all of the Ti1–Ti1 pairs at 4.54 Å and all of the Ti1–Ti2 pairs at 5.30 Å", "energy_meV_per_magnetic_atom": 25}, {"order": "spins opposed in all of the Ti1–Ti2 pairs at 2.82 Å, all of the Ti1–Ti1 pairs at 2.87 Å, none of the Ti2–Ti2 pairs at 2.92 Å, none of the Ti1–Ti1 pairs at 4.54 Å and all of the Ti1–Ti2 pairs at 5.30 Å (0.3 μB on Ti)", "energy_meV_per_magnetic_atom": 93}]}, "structure": {"cell": {"a": 18.985, "b": 4.702, "c": 2.869, "beta": 95.05}, "sites": [["Ti", "4i", 0.1473, 0, 0.4337], ["Ti", "4i", 0.4247, 0, 0.3404], ["Ta", "4i", 0.2859, 0, 0.8594], ["In", "2a", 0, 0, 0]], "relaxed_in": "r²SCAN", "starting_structure": "a calculated one from the Alexandria database"}, "ground_state": {"method": "r²SCAN", "program": "dft", "energy_above_hull_meV_per_atom": 52}, "notes_on_the_results": {"notes": ["By their coarse meshes of k-points, the list's energies can be several meV off.", "The polarisation is averaged over about 0.1 eV, and is negative since it favours the minority spin.", "This is the lowest state found from 25 collinear starts. The list's distances and energies, per Ti, are from rougher runs with fewer k-points, on the structure relaxed from parallel spins. With the two compared states relaxed and with the full k-points, the best other state lies 12.1 meV per Ti higher. The list leaves out further states, from +35 up.", "The best other state, which lay at +23 meV per Ti in the rougher runs, has relaxed into a structure that differs from the ground state's by shifts of up to 0.11 Å. A start with parallel spins that is relaxed from there reaches no clearly lower form."]}}